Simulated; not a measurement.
{"material": "amorphous As₂₃Ga₂₃Ge₂₁Se₃₃", "family": "infrared chalcogenide glasses", "design": {"base": "Se", "second": "Ga", "second_percent": 23, "third": "As", "third_percent": 23, "fourth": "Ge", "fourth_percent": 21}, "nominal_atomic_percent": {"As": 23.0, "Ga": 23.0, "Ge": 21.0, "Se": 33.0}, "method": "One cell of this glass, which learned potentials quenched from the melt and DFT then relaxed. One cell's values scatter about the glass's. The melts were cooled under a load, which was chosen to bring six trial glasses near their measured densities. So fast a quench leaves more disorder than a real glass has, and the composition may really crystallise or unmix. VASP then calculated the cells in r²SCAN+rVV10 at one k-point, without spin. A learned potential proposes how the ions follow a strain or a field, and directions in which it slides are pinned. That can leave one cell's modulus a fifth too high. The moduli are Voigt's averages, an upper bound. Neighbours are counted within 0.4 Å of the sum of their covalent radii but not across four-membered rings, and their means are over the atoms. The mean bond length averages each kind of bond's median. The formation energy is from the elements' crystals and molecules, with no correction. The electrons' responses are plain r²SCAN's. The spectrum is of independent electrons on a finer mesh, with the empty bands raised by HSE06's shift. Tauc's line is fitted where α is 100,000 to 400,000 per cm. The index is at 1550 nm, from that spectrum alone. The index leaves out the defects' absorption, below the Tauc gap or under 0.25 eV in r²SCAN. A nearly gapless cell's index can be a fifth from the others'.", "check_against_measurements": {"summary": "Against measurements on chalcogenide films and glasses, this method's mean error, and its root-mean-square error in a change, were: density 3% low and 4% (32 cases, and 1 with no value); Young's modulus 14% low and 20% (32 cases); index 7% high and 11% (18 cases); dielectric constant κ 4% high and 24% (8 cases, and 2 with no value); Tauc gap 22% low and 29% (27 cases). Over amorphous materials of all sorts, they were 1% high and 2% for 50 bond lengths, and 1% high and 13% for 53 coordination numbers. Between like materials the Tauc gap did no better than predicting no change. There were too few cases to judge dielectric constant κ. No formation energy or thermal conductivity was compared.", "properties": {"density": {"bar": "met", "least_change_taken_as_resolved": "10%"}, "Young's modulus": {"bar": "missed, with an error in a change of 20%, against a bar of 13% and 44% for predicting no change", "least_change_taken_as_resolved": "22%"}, "refractive index": {"bar": "missed, with an error in a change of 11%, against a bar of 3.5% and 22% for predicting no change", "least_change_taken_as_resolved": "13%"}, "mean bond length": {"bar": "missed, with an error in a change of 2.7% among films, against a bar of 2% and 22% for predicting no change", "least_change_taken_as_resolved": "4%"}, "mean coordination number": {"bar": "missed, with an error in a change of 13% (15% among films), against a bar of 10% and 69% for predicting no change", "least_change_taken_as_resolved": "17%"}}, "failed": {"Tauc gap, between like materials": "an error in a change of 29%, against a bar of 9% and 24% for predicting no change"}}, "atoms_in_the_cell": {"As": 23, "Ga": 23, "Ge": 21, "Se": 33}, "density_g_per_cm3": 4.985, "youngs_modulus_gpa": 47.031, "mean_coordination": 3.28, "mean_bond_length_angstrom": 2.468, "formation_energy_ev_per_atom": -0.22, "static_dielectric_constant": 16.33, "refractive_index": 3.609, "tauc_gap_ev": 0.867, "bulk_modulus_gpa": 30.109, "shear_modulus_gpa": 18.969, "electronic_dielectric_constant": 11.468, "hse06_gap_between_levels_at_gamma_ev": 0.855, "failures": [], "structure_from_the_learned_potential": {"cubic_cell_side_angstrom": 13.604, "positions_angstrom": {"As": [[5.122, 9.754, 5.156], [8.99, 0.209, 10.026], [8.905, 7.93, 1.753], [6.734, 4.708, 2.502], [12.556, 7.032, 3.327], [11.819, 4.204, 1.29], [5.895, 1.065, 9.988], [4.373, 0.929, 6.468], [2.033, 9.644, 5.155], [0.058, 5.856, 1.403], [11.355, 8.658, 1.911], [2.231, 8.298, 7.21], [7.921, 9.906, 2.851], [3.523, 1.497, 9.352], [9.572, 10.398, 8.648], [2.091, 8.204, 3.209], [11.047, 3.815, 5.374], [4.074, 12.139, 7.386], [9.923, 11.325, 2.876], [11.373, 13.264, 9.613], [5.707, 9.188, 13.002], [8.641, 3.673, 5.869], [8.149, 11.09, 6.732]], "Ga": [[1.593, 10.022, 1.683], [11.587, 7.613, 7.326], [4.655, 8.235, 6.968], [10.049, 11.742, 5.326], [3.269, 4.91, 9.986], [9.728, 3.595, 12.152], [6.298, 1.748, 7.701], [2.041, 3.818, 0.408], [0.116, 11.126, 11.889], [8.048, 6.975, 5.602], [8.391, 13.122, 2.462], [13.377, 10.379, 4.977], [7.172, 10.953, 12.231], [3.137, 13.234, 13.346], [0.61, 13.127, 3.616], [1.936, 6.068, 6.349], [4.55, 5.82, 3.066], [8.26, 8.425, 9.048], [8.855, 0.596, 12.385], [6.181, 11.404, 8.414], [0.126, 6.276, 9.574], [7.013, 3.115, 10.65], [11.347, 1.633, 4.285]], "Ge": [[7.334, 7.413, 13.403], [3.458, 11.569, 1.47], [10.885, 5.165, 3.359], [1.853, 2.512, 4.669], [7.539, 2.78, 3.851], [12.588, 0.796, 11.448], [3.584, 1.537, 3.023], [12.524, 7.601, 13.595], [4.561, 8.278, 3.29], [7.466, 9.293, 5.207], [5.438, 9.98, 1.694], [7.989, 11.633, 10.04], [11.462, 1.673, 8.05], [8.606, 6.079, 3.351], [6.074, 5.073, 13.597], [11.458, 13.598, 6.099], [0.198, 2.669, 10.346], [5.542, 4.285, 7.759], [5.643, 1.169, 4.318], [11.209, 8.535, 11.629], [3.018, 12.667, 9.615]], "Se": [[3.039, 12.784, 3.538], [0.959, 9.115, 13.087], [11.272, 10.842, 12.139], [5.771, 6.112, 6.167], [2.543, 2.847, 11.215], [13.179, 11.201, 2.582], [0.532, 13.243, 13.082], [0.861, 11.604, 9.613], [5.843, 8.907, 9.011], [8.476, 1.437, 6.716], [2.307, 4.981, 4.117], [7.453, 12.824, 0.162], [12.716, 4.64, 11.024], [6.57, 12.675, 3.91], [5.71, 5.197, 10.095], [0.116, 12.654, 5.953], [9.188, 3.781, 9.88], [3.975, 1.762, 0.64], [9.334, 6.614, 7.661], [3.792, 5.871, 0.704], [8.918, 7.557, 11.36], [13.526, 1.746, 2.963], [4.156, 11.935, 11.585], [12.478, 8.401, 9.493], [11.3, 9.303, 5.572], [3.057, 4.222, 7.64], [9.358, 1.758, 2.569], [0.384, 2.016, 8.121], [2.226, 6.91, 10.479], [11.029, 1.601, 13.107], [13.183, 5.656, 7.243], [10.266, 5.462, 13.55], [7.619, 2.641, 12.994]]}}, "structure_relaxed_by_dft": {"cubic_cell_side_angstrom": 13.543, "positions_angstrom": {"As": [[5.073, 9.758, 5.129], [9.052, 0.181, 9.951], [8.934, 7.939, 1.582], [6.716, 4.742, 2.477], [12.561, 6.973, 3.357], [11.83, 4.238, 1.198], [5.894, 0.998, 9.961], [4.24, 1.015, 6.456], [2.059, 9.629, 5.159], [0.091, 5.97, 1.325], [11.36, 8.647, 1.951], [2.193, 8.244, 7.197], [7.897, 9.863, 2.79], [3.543, 1.461, 9.366], [9.469, 10.178, 8.662], [2.069, 8.167, 3.209], [11.022, 3.785, 5.308], [4.061, 12.127, 7.26], [9.867, 11.347, 2.792], [11.402, 13.09, 9.568], [5.539, 9.061, 12.891], [8.635, 3.668, 5.888], [8.139, 11.02, 6.72]], "Ga": [[1.69, 10.025, 1.703], [11.506, 7.707, 7.423], [4.608, 8.201, 6.922], [10.025, 11.664, 5.263], [3.182, 4.856, 9.939], [9.754, 3.53, 12.047], [6.249, 1.745, 7.667], [1.977, 3.867, 0.386], [0.285, 11.086, 11.887], [8.06, 6.951, 5.556], [8.279, 13.101, 2.479], [13.322, 10.315, 4.971], [6.893, 10.902, 12.098], [3.276, 13.212, 13.28], [0.633, 13.084, 3.607], [1.846, 6.024, 6.361], [4.534, 5.783, 3.129], [8.076, 8.266, 9.139], [8.857, 0.54, 12.329], [6.153, 11.402, 8.354], [0.061, 6.305, 9.577], [6.971, 3.095, 10.607], [11.29, 1.626, 4.2]], "Ge": [[7.197, 7.288, 13.195], [3.59, 11.545, 1.501], [10.869, 5.15, 3.289], [1.775, 2.511, 4.713], [7.516, 2.847, 3.85], [12.599, 0.742, 11.367], [3.546, 1.594, 3.046], [12.577, 7.755, 13.42], [4.533, 8.23, 3.313], [7.434, 9.259, 5.181], [5.454, 9.829, 1.651], [7.968, 11.573, 10.007], [11.381, 1.664, 8.047], [8.615, 6.138, 3.256], [5.971, 5.034, 0.016], [11.404, 0.002, 6.048], [0.2, 2.653, 10.291], [5.501, 4.276, 7.709], [5.613, 1.286, 4.352], [10.872, 8.647, 11.687], [3.061, 12.586, 9.55]], "Se": [[3.083, 12.748, 3.569], [1.175, 9.1, 13.055], [11.467, 10.94, 12.282], [5.742, 6.08, 6.091], [2.494, 2.849, 11.235], [13.173, 11.144, 2.572], [0.736, 13.215, 13.042], [0.997, 11.414, 9.569], [5.696, 8.909, 8.992], [8.426, 1.384, 6.663], [2.259, 4.939, 4.141], [7.417, 12.714, 0.148], [12.646, 4.603, 11.012], [6.462, 12.695, 3.934], [5.611, 5.155, 10.06], [0.126, 12.6, 5.958], [9.164, 3.643, 9.767], [4.01, 1.813, 0.684], [9.293, 6.564, 7.627], [3.746, 5.855, 0.735], [8.332, 6.881, 11.137], [13.449, 1.739, 2.889], [4.222, 11.813, 11.533], [12.403, 8.429, 9.578], [11.208, 9.234, 5.506], [3.011, 4.173, 7.593], [9.26, 1.784, 2.518], [0.394, 2.043, 8.051], [2.208, 6.902, 10.401], [11.034, 1.53, 13.043], [13.041, 5.69, 7.245], [10.208, 5.415, 13.434], [7.614, 2.629, 12.924]]}}, "run_times": ["melt and quench on a learned NEP in LAMMPS, and an anneal on PET-MAD-S 1.6, 6 runs (100 atoms): 996 to 1,182 s each on 4 vCPUs (AMD EPYC).", "r²SCAN+rVV10 relaxation in VASP, 6 runs (100 atoms): 388 to 793 s each on 16 vCPUs (AMD EPYC, Intel Xeon).", "r²SCAN response to a field in VASP, 4 runs (100 atoms): 1,309 to 1,713 s each on 16 vCPUs (AMD EPYC).", "r²SCAN+rVV10 force constants in VASP, 4 runs (100 atoms): 352 to 1,082 s each on 16 vCPUs (AMD EPYC, Intel Xeon).", "r²SCAN+rVV10 elastic constants in VASP, 6 runs (100 atoms): 592 to 1,141 s each on 16 vCPUs (AMD EPYC).", "HSE06 levels in VASP, 4 runs (100 atoms): 139 to 190 s each on 16 vCPUs (AMD EPYC).", "r²SCAN optical spectrum in VASP, 4 runs (100 atoms): 360 to 567 s each on 16 vCPUs (AMD EPYC)."]}